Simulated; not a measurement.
{"formula": "Na2MnF5", "space_group": "P2_1/c", "property": "orbital make-up of the electronic states", "method": {"name": "r²SCAN+U (U = 1.7 eV on Mn), with Löwdin's projections of the states", "program": "our DFT code", "known_error": "In our tests on eleven compounds of Cr to Ni, VASP's U, which acts on other orbitals than our DFT code's, gave the d states 1 to 9 points more of the valence edge, in one made the lowest empty state another band's, and moved the d states' centre up by up to 0.4 eV and the anion's p down by up to 0.6 in the five where those were compared, while another choice of orbitals often changes a share by 10 to 60% of itself."}, "notes": ["Our DFT code projects the states on free atoms' orbitals, made orthogonal by Löwdin's method, and our own script averages over energy, so counts and shares are approximate.", "A shell's centre is the mean energy of the middle 80% of its filled states, over all its element's atoms, and its marks are the means around their 10% and 90% points. Its count includes its share of the bonds, so a formally empty shell has one too.", "What a shell has below the lowest energy that is counted, as in the 2s bands of N, O and F, is left out, so its count can be short.", "Energies are from the valence-band top, and states are counted down to −12 eV. A shell may have gaps between its marks, so its centre is a mean and needn't be a level. Weight in a distant band can pull a mark far out, and the centre too.", "The U lowers the filled states of the shell that it acts on and raises the empty ones, so these figures depend on its size.", "The shares of the highest filled and the lowest empty state are means over any states that are degenerate with them. Those within 0.3 eV can differ, since a flatter band nearby can outweigh that state.", "The rest of the states lies in shells that aren't named, such as most elements' outer s, or in no orbital, as between the atoms. Most metals' empty p shells aren't projected on, so their neighbours' counts and shares take in part of that weight.", "The remaining notes are on the crystal's structure and ground state.", "In our tests on five chlorides and bromides, the gap in r²SCAN with a U was up to 1.5 eV too narrow. We have tested no fluoride, whose gap may be several eV too narrow.", "r²SCAN+U can choose the wrong magnetic order, or give one to a crystal that really has none."], "caution": "The crystal's structure or ground state is in some doubt; see the notes after the results.", "values": {"filled_shells": {"Mn 3d": {"electrons_per_atom": 4.8, "centre_eV": -3.46, "lower_mark_eV": -5.5, "upper_mark_eV": -0.7}, "F 2p": {"electrons_per_atom": 5.7, "centre_eV": -3.48, "lower_mark_eV": -5.1, "upper_mark_eV": -2.2}}, "shares_within_0.3_eV_of_the_valence_band_top_percent": {"Mn 3d": 54, "F 2p": 42, "the rest": 3}, "shares_within_0.3_eV_of_the_conduction_band_bottom_percent": {"Mn 3d": 64, "F 2p": 32, "the rest": 4}, "shares_of_the_highest_filled_state_percent": {"Mn 3d": 54, "F 2p": 43, "the rest": 3}, "shares_of_the_lowest_empty_state_percent": {"Mn 3d": 64, "F 2p": 31, "the rest": 5}}, "structure": {"cell": {"a": 7.704, "b": 5.21, "c": 10.801, "beta": 108.87}, "sites": [["Na", "4e", 0.1503, 0.0145, 0.3698], ["Na", "4e", 0.3443, 0.5637, 0.182], ["Mn", "2a", 0, 0, 0], ["Mn", "2b", 0.5, 0, 0], ["F", "4e", 0.0504, 0.6501, 0.6675], ["F", "4e", 0.11, 0.1973, 0.5728], ["F", "4e", 0.2503, 0.6709, 0.5027], ["F", "4e", 0.3787, 0.2147, 0.8615], ["F", "4e", 0.4957, 0.749, 0.8767]], "relaxed_in": "r²SCAN+U (U = 1.7 eV on Mn)", "starting_structure": "a calculated one from the Materials Project"}, "ground_state": {"method": "r²SCAN+U", "program": "our DFT code", "energy_above_hull_meV_per_atom": 0, "magnetic_order": "antiferromagnetic"}, "notes_on_the_results": {"notes": ["The remaining notes are on the crystal's structure and ground state.", "The electrons with a U may settle in several states, and this is the lowest that a search found in this cell."]}, "run_times": {"this_property": ["Our DFT code, r²SCAN+U single point with density of states (32 atoms, 60 k-points, 528-point k-mesh for the density of states, spin-polarised): 3.8 min on 16 vCPUs (AMD EPYC)."]}}